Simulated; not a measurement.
{"formula": "NdB4", "space_group": "P4/mbm", "property": "relaxed structure and ground state", "method": {"name": "PBE0", "program": "our DFT code", "in_general": "The crystal is relaxed with density functional theory in our DFT code, a plane-wave PAW code, using PBE0, a hybrid functional with a quarter of exact exchange, with spin. DFT starts from a learned potential's guess (PET-MAD or PET-OMat) where that lies near the starting structure, and from the starting structure too where the guess goes far. A few collinear magnetic orders are tried wherever a moment survives, and the relaxation keeps the starting symmetry unless such an order lowers it. All this is at 0 K, for perfectly ordered crystals, without zero-point energy, spin–orbit coupling, a Hubbard U or long-range dispersion forces. Here r²SCAN relaxes each crystal first and searches its magnetic orders. PBE0 then relaxes it again on a coarser k-mesh, and its energy is corrected to the usual mesh by the change that r²SCAN shows between the two. In HSE06, where we tested it, that leaves an error of about 2 meV per atom in an insulator, and up to 20 in a metal. Where both functionals give a crystal no moments and a gap of over 0.15 eV, and r²SCAN shows that the coarser mesh displaces its structure, that is corrected in the same way.", "caveats": ["Holding 4f in the core can leave false steps in formation energy against La and Lu, which keep it in the valence. We haven't measured them in PBE0. A frozen 4f shell overstates the lanthanides' contraction. In our r²SCAN tests against measured cells, insulators' volumes were typically 2% too large with Pr or Nd and 1 to 2% too small with Dy to Tm, against 0.5% too large with Y, La or Lu.", "Our PAW files hold the 4f electrons of Nd in the core, as those of a trivalent ion, so its 4f moments and levels are left out unless a method treats that shell by name."]}, "notes": ["Nd is calculated as trivalent, with its 4f electrons held in the core, so their moment and levels are left out. Its PAW file is pslibrary's, regenerated by Quantum ESPRESSO 7.5's atomic code with an added f projector that was set by agreement with VASP.", "Holding 4f in the core can leave false steps in formation energy against La and Lu, which keep it in the valence. We haven't measured them in PBE0. A frozen 4f shell overstates the lanthanides' contraction. In our r²SCAN tests against measured cells, insulators' volumes were typically 2% too large with Pr or Nd and 1 to 2% too small with Dy to Tm, against 0.5% too large with Y, La or Lu.", "PBE0 began from r²SCAN's result, and ran on a coarser k-mesh. Its energy is corrected to the usual mesh by the change that r²SCAN shows between the two, which in a metal leaves it uncertain by 5 to 20 meV per atom."], "values": {"volume_Å3_per_atom": 10.68, "density_g_per_cm3": 5.83, "formation_energy_eV_per_atom": -0.621, "band_gap_eV": 0.0, "magnetic_order_without_4f_moments": "none"}, "structure": {"cell": {"a": 7.212, "c": 4.105}, "sites": [["Nd", "4g", 0.1821, 0.6821, 0], ["B", "4e", 0, 0, 0.206], ["B", "4h", 0.4119, 0.9119, 0.5], ["B", "8j", 0.0392, 0.1735, 0.5]], "relaxed_in": "PBE0", "starting_structure": "a measured one from the Crystallography Open Database", "before_relaxation": {"space_group": "P4/mbm", "cell": {"a": 7.178, "c": 4.1}, "sites": [["Nd", "4g", 0.1831, 0.6831, 0], ["B", "4e", 0, 0, 0.2053], ["B", "4h", 0.4114, 0.9114, 0.5], ["B", "8j", 0.0392, 0.1749, 0.5]]}}, "measured": ["Measured at an unlisted temperature: a = 7.178 Å and c = 4.100 Å (Journal of Alloys and Compounds 316, 4, 2001; COD 1511491). The relaxed volume is 1.1% larger. In the measured cell, the relaxed fractional coordinates put every atom within 0.01 Å of its measured place."], "notes_on_the_results": {"notes": ["Relaxed NdB₄: space group P4/mbm, 20 atoms in the primitive cell, 10.68 Å³ per atom, 5.83 g/cm³", "Neighbours: Nd has 18 B at 2.77 to 3.12 Å and 5 Nd (1 at 3.71 and 4 at 3.74 Å). B1 has 5 B (1 at 1.69 and 4 at 1.76 Å) and 4 Nd at 2.77 Å. B2 has 3 B (2 at 1.76 and 1 at 1.80 Å) and 6 Nd (4 at 2.91 and 2 at 3.12 Å). B3 has 5 B (3 at 1.76 and 2 at 1.81 Å) and 4 Nd (2 at 2.80 and 2 at 2.87 Å).", "Formation energy: −0.621 eV per atom, from double hcp Nd (space group P6_3/mmc) and α-rhombohedral B (space group R-3m).", "Magnetism: no moments. Nd's 4f moment is left out, since its 4f electrons are held in the core.", "r²SCAN had relaxed the crystal to 10.80 Å³ per atom.", "Band gap (PBE0): none, so it is a metal."]}, "run_times": {"this_calculation": ["The learned potential PET-OMat, first guess at the structure, which DFT may not use (20 atoms): 8 s on 4 vCPUs (AMD EPYC).", "Our DFT code, r²SCAN single point, 5 runs (20 atoms): from 4 s (54 k-points) to 12 s (160 k-points, spin-polarised, light settings) on 4 vCPUs (AMD EPYC), summing to 47 s.", "Our DFT code, r²SCAN single point (20 atoms, 400 k-points): 9 s on 16 vCPUs (AMD EPYC).", "Our DFT code, r²SCAN relaxation (20 atoms, 180 k-points, 6 steps): 8 s on 16 vCPUs (AMD EPYC).", "Our DFT code, PBE0 relaxation (20 atoms, 54 k-points, 7 steps): 5.7 min on 16 vCPUs (Intel Xeon).", "Together these used 1.7 vCPU-hours."]}}